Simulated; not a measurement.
{"formula": "Li4GeO4", "space_group": "Cmcm", "property": "point defect", "of": {"defect": "Li vacancy", "site": ["Li", "8g", 0.1474, 0.2721, 0.25]}, "method": {"name": "r²SCAN supercell at one k-point, searched from several starting structures in PBEsol, corrected for its size, and set against HSE06's band edges", "program": "VASP 6.6.1, with our DFT code for the band edges and the permittivity, and pydefect 0.10.1 for the correction", "known_error": "This sort of defect wasn't checked systematically, but donors' levels deeper than 0.1 eV were 0.4 eV from measured ones on average, and anion vacancies' 0.6 eV, and localised holes were up to 0.8 eV too deep; formation energies were 0.5 eV off for Schottky and Frenkel pairs, nearly all in halides, and a like calculation of neutral oxygen vacancies was 0.8 eV off."}, "notes": ["Charges from +1 to −1 were calculated, in a supercell of 72 atoms whose images lie 9.5 Å apart. There, at one mean-value k-point, away from Γ, VASP relaxed nine defect structures with PBEsol, and then, with r²SCAN, the best at each charge that the defect held. A relaxation stops, often at its first step in the second functional, once it is predicted to gain under 4 meV more in the first or 8 meV in the second, and that gain is counted. One that runs out of steps may have up to 50 meV left. The size correction (after Kumagai and Oba) uses a static permittivity of 6.5 to 7.4 by axis. Of two sites it is on the one that is lowest at a charge of −1, by 0.84 eV in PBEsol. Its other charges were started only there, and on another site its levels may differ.", "The remaining notes are on the crystal's structure and ground state.", "The gap in r²SCAN is typically 20 to 30% too narrow, by our tests."], "caution": "Some of these results are doubtful; see the notes after them.", "structure": {"cell": {"a": 7.754, "b": 7.307, "c": 6.038}, "sites": [["Li", "8e", 0.1612, 0, 0], ["Li", "8g", 0.1474, 0.2721, 0.25], ["Ge", "4c", 0, 0.6601, 0.25], ["O", "8f", 0, 0.2042, 0.5067], ["O", "8g", 0.1951, 0.5366, 0.25]], "relaxed_in": "r²SCAN", "starting_structure": "a measured one from the Crystallography Open Database"}, "values": {"host_band_gap_eV": 6.19, "stable_charges": [0, -1], "further_charges_may_be_stable": true, "transition_levels": [{"charges": "0/-1", "above_valence_band_eV": 1.52, "below_conduction_band_eV": 4.67, "kind": "hole localised at the defect"}], "formation_energy_with_fermi_level_at_valence_band_top_eV": {"0": 1.52, "-1": 3.04}, "formation_energy_with_fermi_level_in_mid_gap_eV": -0.06, "growth_for_these_energies": {"favours_the_defect": "most", "chemical_potentials_from_elements_at_0_K_eV": {"Li": -2.73}, "in_equilibrium_with": ["O₂ gas at 1000 K and 1 bar", "solid Li₂GeO₃ from the Materials Project"]}, "opposite_growth": {"chemical_potentials_from_elements_at_0_K_eV": {"Li": -1.11}, "in_equilibrium_with": ["elemental Ge", "solid Li₂O from the Materials Project"], "adds_to_formation_energy_eV": 1.62}, "unpaired_electrons": {"0": 1, "-1": 0}, "capture_of_a_carrier": {"charge_before": 0, "captures": "electron", "zero_phonon_line_eV": 4.67, "relaxation_energy_eV": 1.16, "mean_phonon_energy_meV": 69, "huang_rhys_factor": 16.8, "classical_barrier_to_nonradiative_capture_eV": 2.67, "emission_peak_if_radiative_eV": 3.51, "emission_width_at_300_K_eV": 0.71}}, "ground_state": {"method": "r²SCAN", "program": "our DFT code", "energy_above_hull_meV_per_atom": 0, "magnetic_order": "none"}, "notes_on_the_results": {"notes": ["Aligned by the mean electrostatic potential, HSE06's valence-band top lies 0.83 eV below r²SCAN's, and its conduction-band bottom 0.31 eV above r²SCAN's, whose gap is 5.05 eV with the supercell's settings. Unless it is said below, a deep level stays put while those edges move, so its depth changes by that edge's shift.", "At the level (0/−1) the hole is localised on a single O (one with 1 Ge and 3 Li neighbours). Its energy is taken from the orbital that it empties, in the distorted cell with that orbital filled, since r²SCAN would spread it out, and moves with the valence-band top from r²SCAN to HSE06. It isn't known whether the defect can turn positive, since no starting structure put a second hole into the first one's distortion.", "At a charge of −1, one Li atom nearby moves 1.2 Å, to lie between two empty sites, and then has 4 O at 1.89 to 2.21 Å. At a charge of 0 the defect has the localised hole. 74% of its orbital is on one O, with 6% on another O nearby. The first O's bond to Ge, of 1.76 Å, lengthens by 0.08 Å, and its 3 bonds to Li, of 1.87 Å, lengthen by between 0.09 and 0.19 Å.", "At a charge of 0 the defect can capture an electron from the conduction-band bottom, which frees 4.67 eV. The atoms then move, by 1.9 amu^½ Å in mass-weighted distance, and give 1.16 eV to phonons, so the emission peaks at 3.51 eV. Of that relaxation, 0.42 eV is the correction for the cell's size, mostly for the ions' polarisation beyond it. The motion and its forces are only those within the cell. By the forces that set off that motion, the phonons' mean energy is 69 meV, and so the Huang–Rhys factor is 17. That makes the band 0.66 eV wide at half its height in the cold, and 0.71 eV at 300 K. The two states' parabolas cross 2.7 eV up, which is the classical barrier to capture without light. Any error in HSE06's gap passes into these energies. Stiff modes rule the phonons' mean energy, so the Huang–Rhys factor is a lower bound. The electron is taken from its band's edge, though by this method it first traps itself in this crystal, by 0.39 eV, which would lower the zero-phonon line by as much. In our tests in GaN, this method's emission peaks were 0.15 to 0.9 eV too low.", "With the Fermi level at the valence-band top, Ge on Li's site and a distant vacancy of Ge together cost 1.0 eV less, so there this vacancy may turn into such a pair. By this method a hole also traps itself in the perfect crystal, by 0.81 eV, so no more than the rest of its depth binds it to the defect.", "O₂ is taken as no richer than at 1000 K and 1 bar, and all else is at 0 K. With the Fermi level less than 3.15 eV below the conduction-band bottom its energy is below zero, so it would form until it had pushed the Fermi level back.", "Only the nearest neighbours are listed, so longer bonds may be left out. HSE06 often makes so wide a gap too narrow, by a few tenths of an eV or, in the widest, by over 2 eV, so levels may lie further from one edge or both than is given, and one just inside the true gap may be missed. The edges' error also passes into the formation energies of charged states, and of those with a shallow or localised carrier.", "The remaining notes are on the crystal's structure and ground state.", "Learned potentials relaxed some other structures of this formula and put them higher, and DFT didn't calculate them, so one may still be lower."]}, "run_times": {"this_property": ["Our DFT code, r²SCAN single point (18 atoms, 60 k-points): 8 s on 4 vCPUs (Intel Xeon 6975P-C).", "Our DFT code, HSE06 single point (18 atoms, 32 k-points): 9 s on 16 vCPUs (AMD EPYC 9R45).", "Our DFT code, r²SCAN single point with band energies (18 atoms, 108 k-points, bands at 4 k-points): 9 s on 4 vCPUs (Intel Xeon 6975P-C).", "Our DFT code, r²SCAN DFPT Γ-point phonons, permittivity and Born charges with their ground state (18 atoms, 60 k-points, further k-points of its own for the field's response): 24 s on 16 vCPUs (AMD EPYC).", "pydefect, finite-size charge corrections, 15 runs: 2 to 4 s each on 4 vCPUs, summing to 36 s.", "Its runs, timed or not, include those on the perfect crystal, and any on an element, but not those behind its hull of competing phases."]}}